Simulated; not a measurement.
{"subject": "Segregation of Ti to the coincidence interface of Mo(110) with bcc Ta(110)", "series": ["Guests at the coincidence interface of Mo(110) with bcc Ta(110), in which the guest changes", "Ti at the interfaces of Mo (bcc), in which the other material or the faces that meet changes"], "method": "Plane-wave PAW r²SCAN, at a cutoff of 450 eV, with no spin–orbit coupling, zero-point energy or entropy. The periodic cell has 87 sites and one guest for every 0.63 nm² of the interface, 8.2 Å from its images. Its size is fixed, and its second interface, whose atoms are held, is 13.6 Å away across the Mo. The learned potential PET-MAD proposed forms at the interface from 34 starts. r²SCAN relaxed 10 of those forms, mostly the likeliest to be lowest. The perfect crystal, in a cell of 128 sites, was searched likewise. The starts had the guest both on sites and in holes, and an atom that it replaces goes to the perfect crystal. The interface has more symmetry than the whole cell, so some of the forms that were relaxed may be near copies. Only the lowest of any that match is listed. A guest beside a vacancy wasn't tried, and a large one may lie lower there. Nor was it tried on the sites of the Ta or inside that, where it may lie lower. Relaxations ran to 0.015 eV/Å, looser than the program's default, on 6 k-points with a Gaussian smearing of 0.25 eV. Each energy is a single point on 38 k-points, at a smearing of 0.15 eV, with a search for lower electronic states, extrapolated to no smearing. In those the program solves a few k-points and interpolates to the rest, which isn't its default, and the search's trials take a coarser mesh. The other cells' meshes are about as dense. The other methods are such single points on r²SCAN's lowest structures, scaled to their own volume of Mo: PBEsol (330 eV, lengths × 0.9932) and RPBE (330 eV, lengths × 1.008). Neighbours are an element's atoms up to 1.25 times as far as its nearest. A segregation energy is a form's energy less that of the guest's lowest form in the perfect crystal, so a negative one means that the interface binds it. Whether the guest would dissolve or precipitate isn't tested.", "known_errors": "In our tests on 6 cases at interfaces, twice the area moved the lowest segregation energy by 0.04 eV on average (8% of the mean size, and at most 0.11 eV), and the change in the work of separation by 0.07 eV on average (8% of the mean size, and at most 0.18 eV). Harder searches on other potentials found a form over 0.05 eV lower, in the bulk or at the interface, in none of 20 random cases, and on the faces in 4 of 20. None of those tests had a compound wire or SiO2. ", "lab_check": "Too few measurements could be compared to pass or fail our segregation energies at interfaces. Against the only one, a loosely measured enthalpy at Al's interface with Al₂O₃, r²SCAN bound the guest too weakly, by 57% of the measured size.", "clean_interface": {"method": "r²SCAN", "surface_cells_of_wire_and_partner": [9, 8], "angle_between_their_shortest_lattice_vectors_deg": 19.5, "wire_strain_percent": 0, "partner_principal_strains_percent": [1.1, 1.1], "wire_thickness_A": 13.6, "partner_thickness_A": 9.3, "wire_atoms_in_a_full_layer": 9, "wire_atoms_added_at_the_interface": 1, "wires_outer_layers": [{"atoms": 1, "spacing_from_the_partners_first_layer_A": 0.08}, {"atoms": 9, "spacing_from_the_partners_first_layer_A": 2.32}], "pairs_across_the_interface": {"Mo-Ta": {"shortest_A": 2.66, "within_3.89_A": {"pairs_per_nm2": 64.9, "mean_A": 3.0}}}, "work_of_separation_J_m2": 5.29, "parted_face": "The faces keep the interface's own arrangement or number of atoms, so they aren't both perfect.", "work_of_adhesion_against_a_perfect_face_J_m2": 5.01, "work_of_parting_one_layer_within_the_wire_J_m2": 6.02, "found_by": "learned potentials' searches over translations and the number of the wire's atoms, with the lowest forms relaxed in r²SCAN. The orientation and termination were chosen, and the interface was kept sharp."}, "doubts": ["Some of these results are doubtful; see the notes after them."], "in_the_perfect_crystal": [{"form": "in place of Mo", "r²SCAN": {"site_without_the_guest": {"neighbours": "14 Mo at a mean 2.91 Å", "Voronoi_volume_A3": 15.6}, "guest_to_neighbours_A": {"Mo": [2.74, 2.74, 2.74, 2.74, 2.74, 2.74, 2.74, 2.74, 3.14, 3.14, 3.14, 3.14, 3.14, 3.14]}, "guest_Voronoi_volume_A3": 15.8, "largest_move_of_the_host_A": 0.01, "guest_Bader_charge_e": 1.2, "guest_Hirshfeld_moment_muB": 0.0}, "PBEsol": {"guest_Hirshfeld_moment_muB": 0.0}, "RPBE": {"guest_Hirshfeld_moment_muB": 0.0}}], "at_the_interface": [{"form": "in place of Mo, 3.5 Å from the plane (the tightest site)", "r²SCAN": {"site_without_the_guest": {"neighbours": "14 Mo at a mean 2.90 Å", "Voronoi_volume_A3": 15.5}, "guest_to_neighbours_A": {"Mo": [2.72, 2.73, 2.73, 2.74, 2.74, 2.74, 2.75, 2.75, 3.12, 3.12, 3.13, 3.13, 3.13, 3.14]}, "guest_Voronoi_volume_A3": 15.7, "largest_move_of_the_host_A": 0.02, "guest_Bader_charge_e": 1.2, "guest_Hirshfeld_moment_muB": 0.0, "segregation_energy_eV": 0.13}, "PBEsol": {"guest_Hirshfeld_moment_muB": 0.0}, "RPBE": {"guest_Hirshfeld_moment_muB": 0.0}}, {"form": "in place of Mo, 1.0 Å from the plane, towards the Ta (the roomiest site)", "r²SCAN": {"site_without_the_guest": {"neighbours": "4 Mo at a mean 2.96 Å and 7 Ta at a mean 2.81 Å", "Voronoi_volume_A3": 16.6}, "guest_to_neighbours_A": {"Mo": [2.63, 2.71, 3.1, 3.11], "Ta": [2.7, 2.72, 2.72, 2.77, 2.77, 2.93, 3.18]}, "guest_Voronoi_volume_A3": 16.6, "largest_move_of_the_host_A": 0.18, "guest_Bader_charge_e": 0.9, "guest_Hirshfeld_moment_muB": 0.0, "segregation_energy_eV": 0.87}}], "lowest_form": {"segregation_energy_eV": {"r²SCAN": 0.13, "PBEsol": 0.12, "RPBE": 0.12}, "agreement": "The methods agree on the sign. In r²SCAN, PBEsol and RPBE the guest prefers the bulk. They span 0.01 eV, or 8% of the largest."}, "cohesion": {"method": "The cell is parted between its two materials by 13 Å of vacuum, with a dipole correction, and relaxed. The change in the work of separation is the guest's energy on the faces less that in its lowest form at the interface (Rice and Wang's measure), so a positive one strengthens it and a negative one embrittles it. This is ideal brittle parting, with no plasticity, and it matters only as far as the guest gathers there. r²SCAN relaxed 6 of the potential's forms on the faces. The two materials stay joined at the cell's second interface.", "lab_check": "This sort missed its lab check, of the sign of a guest's effect on adhesion. With the guest in the lowest form that counted on either face, r²SCAN (in some cases r²SCAN+rVV10) had the right sign in 12 of 13 cases where it lowers a measured adhesion, and in 6 of 11 where it raises one (3 of 11 before we found values on oxides' faces unsound, and stopped counting them). With the guest kept on the wire's face those were 9 of 13 and 9 of 11. Most of the measurements are loose, and a bare face can be far more reactive than a real one.", "with_the_guest_on_the_face_of_the_wire": {"form": "in place of Mo, 1.6 Å beneath the outermost plane of the face of Mo, which is only of adatoms, though open to the vacuum", "r²SCAN": {"site_without_the_guest": {"neighbours": "11 Mo at a mean 2.89 Å"}, "guest_to_neighbours_A": {"Mo": [2.72, 2.73, 2.78, 2.78, 2.82, 2.82, 2.91, 3.14, 3.14, 3.19, 3.22]}, "largest_move_of_the_host_A": 0.22, "guest_Bader_charge_e": 1.15, "guest_Hirshfeld_moment_muB": 0.0, "change_in_work_function_eV": 0.04, "segregation_energy_eV": -0.11}, "PBEsol": {"guest_Hirshfeld_moment_muB": 0.0}, "RPBE": {"guest_Hirshfeld_moment_muB": 0.0}, "change_in_work_of_separation_eV_per_guest": {"r²SCAN": -0.24, "PBEsol": -0.2, "RPBE": -0.21}, "at_this_coverage": {"r²SCAN": {"J_m2": -0.06, "percent_of_the_clean_work": -1.2}}, "agreement": "The methods agree on the sign. In r²SCAN, PBEsol and RPBE it lowers the work of separation of the interface. They span 0.04 eV, or 17% of the largest."}, "with_the_guest_on_the_face_of_the_other_material": {"form": "added, 1.9 Å beyond the outermost plane of the face of Ta", "r²SCAN": {"guest_to_neighbours_A": {"Ta": [2.64, 2.64, 3.02, 3.04]}, "largest_move_of_the_host_A": 0.07, "guest_Bader_charge_e": 0.49, "guest_Hirshfeld_moment_muB": 1.63, "change_in_work_function_eV": -1.08, "segregation_energy_eV": 1.28}, "PBEsol": {"guest_Hirshfeld_moment_muB": 1.01}, "RPBE": {"guest_Hirshfeld_moment_muB": 1.28}, "change_in_work_of_separation_eV_per_guest": {"r²SCAN": 1.15, "PBEsol": 1.46, "RPBE": 1.22}, "at_this_coverage": {"r²SCAN": {"J_m2": 0.29, "percent_of_the_clean_work": 5.5}}, "agreement": "The methods agree on the sign. In r²SCAN, PBEsol and RPBE it raises the work of this parting, which isn't the easiest. They span 0.31 eV, or 21% of the largest."}}, "structure": {"about": "The lowest form at the interface, relaxed in r²SCAN, in Å, from the guest outwards. The interface is normal to z.", "cell": [[8.186, 0.0, 0.0], [-2.729, 7.718, 0.0], [-0.627, 1.257, 22.919]], "atoms": "Ti 0.00 0.00 0.00; Mo 0.91 1.29 -2.22; Mo -0.91 -1.29 -2.22; Mo 0.91 1.29 2.23; Mo -0.92 -1.30 2.23; Mo 0.91 -2.59 0.01; Mo -2.74 0.00 0.01; Mo 2.74 -0.01 0.01; Mo -0.92 2.59 0.01; Mo -1.80 1.26 2.22; Mo 1.79 -1.27 2.22; Mo -1.82 1.28 -2.20; Mo 1.82 -1.28 -2.20; Mo 1.81 2.56 0.02; Mo -1.81 -2.56 0.02; Mo 3.63 1.29 -2.21; Mo -0.01 -3.86 -2.21; Mo 0.00 0.00 -4.45; Mo -0.01 3.86 2.23; Mo 3.64 -2.58 0.02; Mo -3.64 2.57 0.02; Mo -3.66 -1.28 2.23; Ta -0.01 -0.02 4.62; Mo -2.73 0.00 -4.44; Mo -2.72 3.85 2.23; Mo 0.91 -2.57 -4.44; Mo 2.73 0.00 -4.44; Mo -0.91 2.57 -4.44; Mo 4.55 -1.29 -2.21; Mo 2.73 -3.86 -2.21; Mo -4.54 1.28 2.23; Ta -2.70 -0.13 4.53; Ta 0.78 -2.59 4.55; Ta 2.69 0.08 4.57; Ta -0.82 2.56 4.58; Mo -1.83 -2.57 -4.43; Mo 1.82 2.57 -4.44; Mo -1.89 -2.68 4.47; Ta 1.88 2.66 4.50; Ta -3.53 2.51 4.51; Ta 3.54 -2.49 4.52; Mo 3.64 -2.57 -4.43; Mo -3.64 2.57 -4.44; Mo -0.92 -1.27 -6.65; Mo 0.94 1.26 -6.66; Mo -1.82 1.29 -6.65; Mo 1.83 -1.30 -6.65; Mo 5.46 -3.86 -2.21; Mo -5.45 3.86 2.24; Ta -1.56 0.91 7.00; Ta 1.40 -1.16 7.01; Ta 1.17 1.66 7.01; Ta -1.36 -1.95 6.97; Mo -0.04 -3.83 -6.66; Mo 3.65 1.29 -6.65; Ta 4.05 -0.21 7.05; Ta -1.52 3.73 7.07; Mo 2.73 -3.86 -6.65; Mo 4.55 -1.29 -6.67; Ta -4.35 2.76 7.07; Ta 4.08 -3.17 7.07; Mo 0.06 0.01 -8.87; Mo -0.92 2.58 -8.73; Mo 0.84 -2.58 -8.87; Mo -2.71 0.03 -8.91; Ta -0.10 -0.17 9.31; Mo 2.80 -0.06 -8.95; Mo 1.83 2.50 -8.87; Mo 5.45 -3.85 -6.65; Mo -1.89 -2.52 -8.95; Ta 2.60 0.78 9.32; Ta -0.14 2.73 9.33; Ta -2.80 -1.12 9.30; Ta -0.09 -3.05 9.30; Ta -2.87 1.77 9.32; Ta 2.66 -2.09 9.33; Mo -3.66 2.64 -8.87; Mo 3.61 -2.61 -8.91; Ta 2.62 3.69 9.30; Ta -0.90 -0.56 -11.30; Ta 1.75 0.60 -11.33; Ta -0.85 2.44 -11.32; Ta 1.94 -2.28 -11.30; Ta -0.72 -3.44 -11.33; Ta -3.66 1.39 -11.30; Ta 4.61 -1.42 -11.27; Ta 4.69 -4.23 -11.30"}, "notes_on_the_results": {"doubts": ["One added Mo atom has entered the first layer of Ta, so this interface isn't quite sharp, and further mixing wasn't tried."]}, "run_times": ["relaxations with the learned potential PET-MAD, which propose the guest's sites, 3 runs (87 to 128 atoms): 69 to 104 s each on 16 vCPUs (AMD EPYC, Intel Xeon).", "r²SCAN relaxation, 24 runs (87 to 129 atoms): 177 to 1,655 s each on 8 vCPUs (AMD EPYC, Intel Xeon).", "r²SCAN single point, with a search for lower electronic states, in the DFT code (128 atoms): 340 s on 16 vCPUs (AMD EPYC).", "r²SCAN single point, with a search for lower electronic states, in the DFT code, 2 runs (87 to 128 atoms): 35 to 54 s each on one H200.", "PBEsol stresses of the perfect crystal, for its lattice, in the DFT code (1 atoms): 5 s on 16 vCPUs (AMD EPYC).", "PBEsol single point, with a search for lower electronic states, in the DFT code, 2 runs (128 atoms): 21 to 29 s each on one H200.", "RPBE stresses of the perfect crystal, for its lattice, in the DFT code (1 atoms): 4 s on 16 vCPUs (AMD EPYC).", "RPBE single point, with a search for lower electronic states, in the DFT code (128 atoms): 19 s on one H200.", "RPBE single point, with a search for lower electronic states, in the DFT code, 2 runs (88 to 128 atoms): 17 to 32 s each on one H100.", "r²SCAN single point, with a search for lower electronic states, in the DFT code, 8 runs (87 atoms): 616 to 2,708 s each on 8 vCPUs (AMD EPYC, Intel Xeon).", "PBEsol single point, with a search for lower electronic states, in the DFT code, 5 runs (87 atoms): 358 to 1,142 s each on 8 vCPUs (AMD EPYC, Intel Xeon).", "RPBE single point, with a search for lower electronic states, in the DFT code, 5 runs (87 atoms): 379 to 1,343 s each on 8 vCPUs (AMD EPYC, Intel Xeon).", "r²SCAN single point, with a search for lower electronic states, in the DFT code, in which at least one calculation stopped for want of memory, 5 runs (87 atoms): 211 to 2,020 s each on 8 vCPUs (AMD EPYC, Intel Xeon).", "r²SCAN single point, with a search for lower electronic states, in the DFT code, 5 runs (87 to 88 atoms): 50 to 84 s each on one H100.", "r²SCAN relaxation, in which at least one calculation stopped for want of memory: 486 s on 8 vCPUs (AMD EPYC).", "r²SCAN relaxation (88 atoms): 33 s on one H100.", "PBEsol single point, with a search for lower electronic states, in the DFT code (88 atoms): 42 s on one H100."]}